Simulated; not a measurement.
{"what": "Modifying a surface, as before an etch: added S, on bare W(110)", "coverage": "12 S atoms in the cell, which is 14.2 per nm², or 1 for each (1×1) cell of the unreconstructed face", "series": "The coverage changes, through 1, 3, 4, 6, 9 and 12 in the cell.", "method": "Plane-wave PAW DFT in our DFT code, with a smooth cutoff centred on 570 eV, a shifted 4×4 mesh, a dipole correction, and Gaussian smearing of 0.2 eV, extrapolated to zero. Slabs and gases were relaxed in r²SCAN+rVV10. RPBE and rev-vdW-DF2 are single points on the r²SCAN+rVV10 structures and lattice, and of those only rev-vdW-DF2 has dispersion. The cell keeps the untreated lattice, so a modified layer can be strained. Energies have no zero-point, thermal or spin–orbit terms, and none is a barrier. Each slab's energy had a search for lower electronic states, spin-polarised ones included. Each gas is the lowest of a few shapes, in each functional's own lowest spin, which needn't be the measured ground state.", "starting_surface": "W₆₀, over 84.8 Å². The slab was cut from the bulk crystal, with 5 atomic layers. The lowest 2 are held at the bulk's places.", "search": "Basin hopping with short anneals, on the learned potentials PET-MAD-XS and PET-MAD-S (1.6), which have no spin, tried 22,824 structures, with the added atoms on the surface, in its bonds and beneath it. From the lowest, 200 more were tried on another learned potential. The lowest structures on like materials, at a lower coverage (repeated at other sites) and with other added elements were also tried here, first on a learned potential. The surface's own atoms could move, but none was added or lost. A structure didn't count if a molecule had come off, if two like added atoms had bonded, if one lay among the held atoms, or if it stood over 6 Å above the starting top. DFT calculated 20 of them and relaxed 10, with PET-MAD-S choosing the optimiser's steps. DFT ranked them without spin, apart from the few that had a search for lower states, and then tried 17 of the others again with spin. The lowest in this cell needn't be the real surface's form, nor one that it can reach.", "known_errors": "This kind's check against measurements passed for structures, and missed for energies and levels. In r²SCAN+rVV10, 25 bond lengths of adatoms on metals, Si and Ge were off by a mean 1.3% (0.03 Å), and the commonest site was right in all 30 layers, though for I on Ni(100) the lowest structure was a rebuilt one, and not the measured overlayer. It overbound H, O, Cl and I on metals by a mean 12% of the bond to the free atom (0.41 eV in 14 cases, against a mark of 8%), and by 28% in the four with a halogen. On those 14, rev-vdW-DF2 erred by 12% and RPBE by 5%. They take the lowest calculated coverage, which can be below the measured one. In r²SCAN+rVV10, eight changes of a work function, ionisation energy or electron affinity were off by a mean 38% (0.51 eV, against a mark of 25%), and 11 of 12 measured signs were right. The largest error was 87% (2.6 eV), for O on diamond, where the search found a rebuilt layer that the real surface needn't have. Against nine measured enthalpies of reactions among main-group gases, the bare electronic energies were off by a mean 2% (0.16 eV) in r²SCAN+rVV10, 8% in RPBE, 5% in rev-vdW-DF2 and 2% in HSE06. Against four of tungsten's fluorides, which also lack spin–orbit coupling, r²SCAN+rVV10 overbound by a mean 7% (0.9 eV). Removal energies haven't been checked against measurements, and aren't etch rates. They can jump by several eV between coverages, with how well the hole heals. Of about 1,600 whose remaining atoms another calculation also reached, a fifth were over 10% lower with the rest in its lowest known form. RPBE's removal energies can be far below the others'. In one test each on Si, TiN and HfO₂, relaxing the slabs in RPBE at its own volume raised them by 1, 5 and 19% (up to 0.65 eV), which closed under a fifth of that difference. A second search, twice as hard and from another seed, ended over 0.05 eV a cell above or below the first in 3 of 78 plain overlayers, and in 33 of 76 rebuilt layers. Those 33 differed by a median 3% of the mean reaction energy (0.04 eV), and four by over 10%. On the same structures and one k-point, VASP differed from our DFT code by a mean 0.7% in both 173 reaction energies (0.01 eV) and 100 removal energies (0.03 eV). Lower structures can still have been missed. A rebuilt layer's shift of levels depends on the structure that its search ended in, which all the methods share. In 76 such layers a second search moved it by a mean 22% (0.24 eV) in r²SCAN+rVV10, and by up to 2 eV, with a change of sign. It moved 78 plain overlayers' shifts by a mean 4%, and seven of those by 0.05 to 0.5 eV.", "lowest_structure_in_r²SCAN+rVV10": "Back bonds broken in the cell: 6. Added atoms that lie beneath a neighbour: 1. Atoms other than H, N, O, S and halogens that lie over 1.2 Å from the starting places that they best match: 1 W (up to 4.3 Å; 1 lifted by over 1.5 Å, and at most 4.1).", "reaction_energies_eV (negative is downhill)": [{"reaction": "1/2 S₂(g) → S(surface)", "mean_from_the_starting_surface": {"r²SCAN+rVV10": -2.64, "RPBE": -2.05, "rev-vdW-DF2": -2.54}, "methods_on_its_sign": "they agree", "mean_from_9_to_12_in_the_cell": {"r²SCAN+rVV10": -0.54, "RPBE": -0.4, "rev-vdW-DF2": -0.6}}, {"reaction": "S(g) → S(surface)", "mean_from_the_starting_surface": {"r²SCAN+rVV10": -5.06, "RPBE": -4.39, "rev-vdW-DF2": -5.0}, "methods_on_its_sign": "they agree"}, {"reaction": "H₂S(g) → S(surface) + H₂(g)", "mean_from_the_starting_surface": {"r²SCAN+rVV10": -1.82, "RPBE": -1.28, "rev-vdW-DF2": -1.77}, "methods_on_its_sign": "they agree"}], "taking_off_an_atom": {"about": "The energy to take one atom of the surface into the gas, alone or with ligands from within 5 Å. PET-MAD-S ranked up to 12 unlike atoms that have enough within that reach, mostly with only their own and the nearest others, and DFT relaxed what the easiest of those left behind. That had no further search, so each value is an upper bound on its reaction's energy in this cell. A lone atom was taken from a modified site. Bonds and moves are net changes, since a like atom can drop into the hole. Only these products were tried.", "from_this_surface": [{"leaves_as": "WS₃(g)", "its_unpaired_electrons_in_r²SCAN+rVV10": 0, "energy_eV": {"r²SCAN+rVV10": 2.46, "RPBE": 1.09, "rev-vdW-DF2": 2.26}, "methods_on_the_sign": "they agree", "bonds_cut": {"W–S": 1}, "its_ligands": "It had 3 of its 3 ligands already.", "atoms_tried": 11, "largest_move_of_the_rest_Å": 0.07}], "from_the_starting_surface": [{"leaves_as": "W(g)", "its_unpaired_electrons_in_r²SCAN+rVV10": 6, "energy_eV": {"r²SCAN+rVV10": 10.45, "RPBE": 9.5, "rev-vdW-DF2": 10.59}, "methods_on_the_sign": "they agree", "bonds_cut": {"W–W": 6}, "atoms_tried": 1, "largest_move_of_the_rest_Å": 0.06}]}, "the_modified_layer": {"about": "All in r²SCAN+rVV10, as means over each group. For the surface's own atoms, two numbers are the values before and after the modification. Bonds are judged by distance. A back bond joins two of the starting surface's atoms, other than H and terminal groups, and counts as broken once it's 25% longer or another atom has gone into it. ICOHP (more negative for a stronger covalent bond, and not a bond energy) and the bond order ICOBI come from our DFT code's own, still provisional projection, and compare only between bonds of the same elements. Bader's charges are left out where their basins are in doubt. Löwdin's depend on the projection, and show only trends.", "added_atoms": [{"atoms": "6 S, bonded to 3 W", "height_over_those_Å": 1.72, "Bader_charge_e": -0.72, "Löwdin_charge_e": -0.14, "S–W": {"length_Å": 2.408, "range_Å": [2.38, 2.46], "ICOHP_eV": -3.56, "ICOBI": 0.59}}, {"atoms": "3 S, bonded to 1 W", "height_over_those_Å": 0.6, "Bader_charge_e": -0.59, "Löwdin_charge_e": -0.28, "S–W": {"length_Å": 2.145, "ICOHP_eV": -7.42, "ICOBI": 1.7}}, {"atoms": "1 S, bonded to 4 W, with at least one of those over 0.6 Å above it", "height_over_those_Å": 0.59, "Bader_charge_e": -0.86, "Löwdin_charge_e": -0.22, "S–W": {"length_Å": 2.492, "range_Å": [2.36, 2.63], "ICOHP_eV": -3.04, "ICOBI": 0.47}}, {"atoms": "1 S, bonded to 4 W", "height_over_those_Å": 1.69, "Bader_charge_e": -0.75, "Löwdin_charge_e": -0.2, "S–W": {"length_Å": 2.55, "range_Å": [2.35, 2.71], "ICOHP_eV": -2.65, "ICOBI": 0.42}}, {"atoms": "1 S, bonded to 5 W", "height_over_those_Å": 0.87, "Bader_charge_e": -0.99, "Löwdin_charge_e": -0.04, "S–W": {"length_Å": 2.489, "range_Å": [2.37, 2.63], "ICOHP_eV": -2.6, "ICOBI": 0.35}}], "lowest_and_highest_added_atom_over_the_starting_top_Å": [-0.35, 4.9], "mean_distance_to_the_nearest_like_added_atom_Å": {"S": 3.16}, "the_surface's_atoms": [{"atoms": "4 W, bonded to 1 S of the added atoms", "rise_Å": -0.02, "Bader_charge_e": [0.03, 0.16], "change_of_Löwdin_charge_e": 0.02, "back_bonds_an_atom": {"before": 7.5, "kept": 7.0, "broken": 0.5}, "kept_back_bonds": {"to": "W", "length_Å": [2.726, 2.738], "ICOHP_eV": [-2.4, -2.33], "ICOBI": [0.524, 0.495]}}, {"atoms": "5 W, bonded to 2 S of the added atoms", "rise_Å": 0.03, "Bader_charge_e": [-0.07, 0.48], "change_of_Löwdin_charge_e": 0.16, "back_bonds_an_atom": {"before": 6.0, "kept": 5.8, "broken": 0.2}, "kept_back_bonds": {"to": "W", "length_Å": [2.717, 2.732], "ICOHP_eV": [-2.6, -2.32], "ICOBI": [0.622, 0.514]}}, {"atoms": "4 W, bonded to 3 S of the added atoms", "rise_Å": 0.17, "Bader_charge_e": [-0.07, 0.64], "change_of_Löwdin_charge_e": 0.2, "back_bonds_an_atom": {"before": 6.0, "kept": 5.5, "broken": 0.5}, "kept_back_bonds": {"to": "W", "length_Å": [2.716, 2.773], "ICOHP_eV": [-2.6, -2.12], "ICOBI": [0.623, 0.465]}}, {"atoms": "1 W, bonded to 4 S of the added atoms", "rise_Å": 0.23, "Bader_charge_e": [-0.07, 0.82], "change_of_Löwdin_charge_e": 0.22, "back_bonds_an_atom": {"before": 6.0, "kept": 5.0, "broken": 1.0}, "kept_back_bonds": {"to": "W", "length_Å": [2.714, 2.832], "ICOHP_eV": [-2.6, -1.92], "ICOBI": [0.624, 0.426]}}, {"atoms": "1 lifted W, bonded to 4 S of the added atoms", "rise_Å": 4.07, "Bader_charge_e": [-0.07, 1.77], "change_of_Löwdin_charge_e": 0.72, "back_bonds_an_atom": {"before": 6.0, "kept": 0.0, "broken": 6.0}}], "broken_back_bonds_in_the_cell": 6}, "levels_eV": {"work_function_before_and_after": {"r²SCAN+rVV10": [4.93, 6.47], "RPBE": [4.64, 6.18], "rev-vdW-DF2": [5.0, 6.37]}, "its_change": {"r²SCAN+rVV10": 1.54, "RPBE": 1.53, "rev-vdW-DF2": 1.37}}, "other_structures": {"others_that_r²SCAN+rVV10_relaxed_to_within_0.01_to_0.2_eV_a_cell": 5, "some_with_other_sites_or_bonds (which needn't be the next lowest)": [{"r²SCAN+rVV10_energy_above_this_one_eV_a_cell": 2.29, "added_atoms": "12 S bonded to 3 W. Broken bonds of the surface's own: 0."}]}, "structure": {"about": "Relaxed in r²SCAN+rVV10, in Cartesian Å, and without its 36 deepest atoms.", "cell": [[10.485, 0.0, 0.0], [-3.813, 8.088, 0.0], [0.0, 0.0, 28.0]], "added": ["S 6.77 2.68 15.77", "S 4.45 7.56 15.77", "S -0.23 2.35 15.08", "S 5.42 3.30 12.74", "S 2.46 1.93 12.73", "S 4.11 6.12 12.73", "S 1.10 4.73 12.72", "S -3.47 7.53 12.71", "S -2.09 4.58 12.66", "S 1.21 7.99 12.63", "S 7.99 1.31 12.57", "S -0.68 1.73 10.52"], "others": ["W 8.30 1.44 14.94", "W 5.16 7.51 11.10", "W 4.26 1.97 11.09", "W 2.35 6.09 11.09", "W 7.14 3.28 11.06", "W 1.50 0.64 10.96", "W 1.97 3.41 10.93", "W 4.80 4.72 10.92", "W -0.48 4.77 10.92", "W -2.85 6.06 10.91", "W 6.53 0.62 10.85", "W -0.05 7.36 10.74", "W 8.12 1.37 8.78", "W 3.35 4.05 8.76", "W 6.18 5.40 8.75", "W 3.80 6.76 8.73", "W 0.50 2.72 8.73", "W 5.72 2.68 8.72", "W 8.55 4.06 8.69", "W 6.68 8.07 8.68", "W 2.87 1.35 8.68", "W 0.96 5.39 8.67", "W 1.41 8.08 8.65", "W -1.47 6.73 8.65"]}, "run_times": ["r²SCAN+rVV10 relaxation of the starting surface in our DFT code, with other functionals' single points (60 atoms): 1,754 s on 16 vCPUs (AMD EPYC).", "r²SCAN+rVV10 relaxations of a gas in our DFT code, with other functionals' single points, 6 runs (1 to 4 atoms): 29 to 671 s each on 8 vCPUs (AMD EPYC, Intel Xeon).", "relaxations with the treatment undone, on the learned potential PET-MAD-S (1.6): 19 s on 32 vCPUs (Intel Xeon 6975P-C).", "r²SCAN+rVV10 relaxations of the surfaces that products leave behind, in our DFT code, with other functionals' single points, 2 runs (59 to 68 atoms): 633 to 844 s each on 32 vCPUs (AMD EPYC).", "basin hopping on the learned potentials PET-MAD-XS and PET-MAD-S (1.6), 2 runs (72 atoms): 1,319 to 1,329 s each on 16 vCPUs (Intel Xeon).", "random changes to structures, with no calculation: 10 s on 4 vCPUs (Intel Xeon).", "relaxations with a learned potential, and not DFT, 4 runs (72 atoms): 2 to 22 s each on one shared H100.", "r²SCAN+rVV10 relaxations of a coverage's candidates in our DFT code, with other functionals' single points, 2 runs (72 atoms): 3,977 to 5,613 s each on 32 vCPUs (AMD EPYC, Intel Xeon).", "a look for atoms to remove, on the learned potential PET-MAD-S (1.6): 57 s on 32 vCPUs (AMD EPYC 9755)."]}